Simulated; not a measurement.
{"formula": "La3Al11", "space_group": "Immm", "property": "Bader charges", "method": {"name": "r²SCAN, with Bader's analysis of the density", "program": "our DFT code", "known_error": "In our tests on over 100 crystals, our DFT code's and VASP's mean charges of an element differed by 0.01 e in the median, and by about 0.3 e at most, in perchlorates, where our DFT code's match a calculation with all the electrons."}, "notes": ["Sites are numbered by element in the order of the structure's list, and are given only where an element's atoms differ by 0.05 e or more.", "A Bader charge is not an oxidation state: in a salt it's usually smaller, and in an alloy it also counts how the atoms share the space.", "Our own script averages the atoms' charges, and gives any maximum of the density on a bond between two like atoms of a non-metal or metalloid to those atoms.", "Electrons between the atoms, as in an electride, count as an atom's unless the density has a maximum there."], "structure": {"cell": {"a": 4.435, "b": 10.065, "c": 13.167}, "sites": [["La", "2a", 0, 0, 0], ["La", "4i", 0, 0, 0.3166], ["Al", "2d", 0.5, 0, 0.5], ["Al", "4h", 0, 0.2164, 0.5], ["Al", "8l", 0, 0.2742, 0.1358], ["Al", "8l", 0, 0.3663, 0.3338]], "relaxed_in": "r²SCAN", "starting_structure": "a calculated one from the Materials Project"}, "values": {"mean_charges_e": {"La": 1.22, "Al": -0.33}, "charges_of_unlike_sites_e": {"La1": 1.26, "La2": 1.2, "Al1": -0.14, "Al2": -0.18, "Al3": -0.39, "Al4": -0.4}, "mean_basin_volumes_Å3": {"La": 23.1, "Al": 20.4}}, "ground_state": {"method": "r²SCAN", "program": "our DFT code", "energy_above_hull_meV_per_atom": 0, "magnetic_order": "none"}, "run_times": {"this_property": ["Our DFT code, r²SCAN single point with Bader charges (14 atoms, 288 k-points): 7 s on 16 vCPUs (AMD EPYC)."]}}